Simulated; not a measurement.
{"property": "core-level binding energies and their shifts (XPS)", "surface": "TiN(111), with a full layer of O in the places of the next N, and H on one O in three", "species": "GaMe3 (trimethylgallium), adsorbed whole. Its Ga is bonded to 1 O of the surface.", "structure_from": "r²SCAN+rVV10 in our DFT code relaxed it, after a search with a learned potential. It's the lowest structure found in which the adsorbate stays whole, and its reactions, which may lead lower, weren't searched for. In that functional it lies at -1.16 eV from the clean slab and the free adsorbate.", "series": ["Core levels after adsorption of the compounds MMe3 on TiN(111), with a full layer of O in the places of the next N, and H on one O in three, changing the central atom M", "Core levels after adsorption of GaMe3 on the metals, nitrides and oxides that meet in selective deposition, changing the surface", "Core levels after adsorption of GaMe3 on TiN(111), changing how the surface is ended"], "slab": "The slab was cut from the bulk crystal, with 7 atomic layers, of which 4 are Ti. The lowest 3 are held at the bulk's places. A held layer of O covers its back. Here its cell has 48 Ti, 36 N, 24 O, 13 H, Ga and 3 C in all, on 0.93 nm², which makes 1.08 of the added species per nm². The full, ordered layer is an idealised ending.", "definition": "A binding energy is the energy that takes one electron out of that atom's core shell, with the other electrons relaxed and the nuclei held, as in the main line of an X-ray photoelectron spectrum (XPS). It counts from the Fermi level. For a shift from a gas, the clean face's work function is added. A shift is this line less the other, so that a positive one is a higher binding energy. Its initial-state part is the change in the depth of the shell's Kohn–Sham level without a hole, and its final-state part is the rest, which is negative where the hole is better screened. Satellites, multiplets and vibrations are left out.", "method": "Plane-wave PAW DFT in VASP 6.6.1, in r²SCAN, RPBE and PBEsol, all on that one structure, with a cutoff of 450 eV, real-space projectors, Gaussian smearing of 0.15 eV, a shifted 3×3 mesh, and the Coulomb kernel cut off across the vacuum. The PAW files are Ti_sv, N_GW, O, H, Ga_d and C. Each energy is the difference of two self-consistent total energies, with and without the hole (ΔSCF). The hole is spherical and has no spin, and the rest of the core is frozen. The runs have no spin. The electron goes to the Fermi level. Our own classical correction, for a charge and its mirror image with the calculated dipole, takes out the repulsion of the hole's periodic images. Charges are Bader's, from critic2, and count the hole's own. They're only a rough guide to a shift, since a hole makes its atom's basin swell, and the border between two atoms of one element moves easily. So a species' gain of Bader electrons overstates what the hole draws from the slab, most of all where its atom is bonded to the surface. A bond here is a distance within about 0.4 Å of the sum of two covalent radii.", "scale": "The calculation gives only differences, so each functional is made to match one measured line of each element, which no shift depends on: Ga 2p3/2 at 1116.4 eV from the Fermi level in gallium (as given by the X-Ray Data Booklet); C 1s at 290.84 eV in CH4 gas (as given by Wang and Chong, 2025); O 1s at 539.9 eV in H2O gas (as given by Ozaki et al., 2016); N 1s at 405.52 eV in NH3 gas (as given by Jana and Herbert, 2023); Ti 2p3/2 at 453.8 eV from the Fermi level in titanium (as given by the X-Ray Data Booklet).", "known_errors": "Our lab check was on faces of metals, clean and with atoms or small molecules. r²SCAN missed 19 measured shifts of the substrate's own top atoms by 0.07 eV on average, or 20% of their mean size (RPBE by 0.06 eV and PBEsol by 0.06 eV), and by 0.1 at most, and had the right sign in 15 of the 15 of 0.2 eV or more. It missed 34 binding energies by 0.20 eV on average, or 0.05% (RPBE by 0.26 eV and PBEsol by 0.27 eV), and by 0.7 at most. In a change of those from one species or surface to another it missed by 0.29 eV, or 23% of the changes' mean size. That met our own marks. It had no case like this one, with such a species on this sort of substrate, so these values' errors may be larger. The scale of Ga and Ti is set in a metallic crystal, and carries over to other materials less well. On such scales r²SCAN's binding energies of gases were off from measurements by -0.1 to +0.1 eV for Sn, -1.2 to -0.3 eV for Ti, -1.1 to -0.3 eV for Cr, +0.3 to +0.4 eV for Fe and +0.2 to +0.9 eV for Co (at most 0.3%), and no other element was tested. A distance between such a line and another element's has that error too, and shifts between like compounds should be surer. On the molecules by which we chose the PAW files, r²SCAN's shifts differed on average from those of all-electron PySCF, whose whole core relaxes, by 0.04 eV for Ga (2%; 4 molecules; 0.29 eV in the final-state part alone), 0.05 eV for C (1%; 10 molecules; 0.03 eV in the final-state part alone), 0.03 eV for O (2%; 8 molecules; 0.05 eV in the final-state part alone), 0.04 eV for N (1%; 8 molecules; 0.02 eV in the final-state part alone) and 0.09 eV for Ti (3%; 3 molecules; 0.10 eV in the final-state part alone). In tests on Al, Cu or Ru, a line moved by 0.02 eV on average and 0.07 at most with the holes twice as far apart, at the same coverage (6 holes, in PBEsol); by 0.01 eV on average and 0.02 at most with a finer k-mesh (6 holes, in PBEsol); by 0.04 eV on average and 0.14 at most with a cutoff of 600 eV and exact projectors (6 holes, in r²SCAN). At the top of a tall species the holes' distance moved one by 0.11 eV. No thicker slab of a metal was tested. No shift of a surface species from a free molecule was checked against measurements, and such a one also has the error of the face's vacuum level. The lines are for this coverage, and include the field of the species in the other cells. In three PBEsol tests outside metals, a quarter of the coverage moved a line by 0.14 to 0.37 eV, or 14 to 27% of the species' change to the vacuum level. A line also depends on its structure: bonds 0.02 Å shorter moved one molecule's Hf 4f by 0.22 eV.", "substrate": {"about": "Its own lines are of a hole in a supercell of 128 atoms of the bulk crystal, at the slab's calculated lattice. The scales' crystals have lattices of their own, so even a pure metal's line can differ a little from the one that sets its scale.", "binding_energy_eV": {"Ti 2p3/2": {"r²SCAN": 454.73, "RPBE": 454.75, "PBEsol": 454.76}, "N 1s": {"r²SCAN": 397.22, "RPBE": 397.22, "PBEsol": 397.43}}, "clean_face's_work_function_eV": {"r²SCAN": 3.48, "RPBE": 3.35, "PBEsol": 3.56}, "work_function_with_the_species_in_r²SCAN_eV": 4.18}, "lines": [{"line": "Ga 2p3/2", "atom": "Ga1", "which_is": "Ga in GaMe3, bonded to 3 C, and to O of the surface", "atoms_like_it_with_itself": 1, "bond_lengths_ang": {"C": [1.99, 1.99, 1.99], "surface O": [2.12]}, "height_over_the_clean_face's_outermost_heavy_atom_ang": 2.1, "doubt": "With a hole in every cell the work function is under 2 eV, so the species probably draws too many electrons. In one such test, putting the holes twice as far apart cut those by 30%, and the line by 0.11 eV.", "binding_energy_eV": {"r²SCAN": 1116.8, "RPBE": 1116.69, "PBEsol": 1116.63}, "shifts": [{"from": "free GaMe3's Ga bonded to 3 C", "eV": {"r²SCAN": -2.88, "RPBE": -2.96, "PBEsol": -2.89}, "initial-state_part_in_r²SCAN_eV": -1.19, "final-state_part_in_r²SCAN_eV": -1.69}], "in_r²SCAN": {"bader_charge_without_and_with_the_hole_e": [1.36, 1.64], "species'_gain_of_bader_electrons_with_the_hole": 0.32, "correction_for_the_hole's_images_already_included_eV": -0.21}}, {"line": "C 1s", "atom": "C2", "which_is": "C in GaMe3, bonded to 3 H and Ga", "atoms_like_it_with_itself": 3, "bond_lengths_ang": {"H": [1.09, 1.1, 1.1], "Ga": [1.99]}, "height_over_the_clean_face's_outermost_heavy_atom_ang": 2.7, "doubt": "With a hole in every cell the work function is under 2 eV, so the species probably draws too many electrons. In one such test, putting the holes twice as far apart cut those by 30%, and the line by 0.11 eV.", "binding_energy_eV": {"r²SCAN": 284.02, "RPBE": 284.12, "PBEsol": 284.09}, "shifts": [{"from": "free GaMe3's C bonded to 3 H and Ga", "eV": {"r²SCAN": -2.07, "RPBE": -2.09, "PBEsol": -2.03}, "initial-state_part_in_r²SCAN_eV": -0.61, "final-state_part_in_r²SCAN_eV": -1.46}], "in_r²SCAN": {"bader_charge_without_and_with_the_hole_e": [-0.43, -1.22], "species'_gain_of_bader_electrons_with_the_hole": 0.22, "correction_for_the_hole's_images_already_included_eV": -0.33}}, {"line": "O 1s", "atom": "O3", "which_is": "surface O bonded to 3 Ti, and to Ga of the species", "atoms_like_it_with_itself": 1, "bond_lengths_ang": {"Ti": [2.04, 2.04, 2.05], "species Ga": [2.12]}, "height_over_the_clean_face's_outermost_heavy_atom_ang": 0.0, "binding_energy_eV": {"r²SCAN": 530.59, "RPBE": 530.47, "PBEsol": 530.69}, "in_r²SCAN": {"bader_charge_without_and_with_the_hole_e": [-1.29, -0.84], "correction_for_the_hole's_images_already_included_eV": -0.02}}], "agreement_of_the_functionals": {"shifts_whose_sign_they_agree_on": 2, "shifts_whose_sign_they_disagree_on": 0, "their_mean_span": "0.07 eV, or 3% of the shifts' mean size"}, "clean_face's_top_atoms'_binding_energies_in_r²SCAN_eV": ["O bonded to H and 3 Ti, 0.0 Å deep: 532.67", "O bonded to 3 Ti, 0.1 Å deep: 530.14"], "structure": {"about": "In Å, with z along the outward normal. The atoms with lines are numbered, and the rest of the species and the slab's nearest atoms follow.", "cell_ang": [[10.347, 0.0, 0.0], [-5.174, 8.961, 0.0], [0.0, 0.0, 24.0]], "atoms": ["Ga1 0.00 0.00 0.00", "C2 -1.83 0.55 0.55", "O3 0.00 0.00 -2.12", "C 0.43 -1.86 0.55", "H 0.67 -1.80 1.62", "H 1.32 -2.29 0.08", "H -0.41 -2.56 0.49", "H -2.01 1.63 0.49", "H -1.90 0.32 1.62", "H -2.64 -0.01 0.07", "C 1.39 1.31 0.55", "H 1.22 1.48 1.62", "H 2.42 0.93 0.49", "H 1.32 2.29 0.07", "H 2.51 1.49 -1.18", "H -2.55 1.42 -1.18", "H 0.03 -2.92 -1.18", "Ti -1.69 -0.06 -3.26", "Ti 0.90 -1.43 -3.26", "Ti 0.80 1.50 -3.26", "O 2.59 1.50 -2.15", "O -2.59 1.50 -2.15", "O 0.00 -2.99 -2.15", "O -2.59 -1.50 -2.23", "O 0.00 2.99 -2.23", "O 2.59 -1.49 -2.23", "N -0.86 -1.50 -4.43", "N -0.87 1.50 -4.43", "N 1.73 0.01 -4.43", "O 2.58 4.48 -2.23", "O -5.17 0.00 -2.23", "O 2.59 -4.48 -2.23", "Ti 0.00 0.00 -5.66"]}, "run_times": ["the ground state of a slab in VASP, in PBEsol and then RPBE and then r²SCAN (125 atoms): 3,351 s on 16 vCPUs (AMD EPYC).", "a core hole of a slab in VASP, in PBEsol and then RPBE and then r²SCAN, 3 runs (125 atoms): 2,714 to 5,721 s each on 16 vCPUs (AMD EPYC)."]}